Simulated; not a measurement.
{"formula": "NiFeNbO4F2", "space_group": "Pm", "property": "magnetic ordering temperature, exchange couplings and magnons", "method": {"name": "r²SCAN linear response, with a classical Monte Carlo", "program": "The DFT code and UppASD 6.0.2"}, "notes": ["These values belong to the calculated collinear order, which may well not be the real one, and another order would have others.", "The spins are turned slightly, with all the electrons free to relax, and the energy is mapped on E = −Σ J e·e over pairs of unit vectors, so a positive J favours parallel spins.", "The response leaves out the U with which the crystal was relaxed.", "The model leaves out anisotropy, which can hold a collinear order against a small gain.", "The Curie–Weiss temperature is much rougher than an ordering temperature, and can have the wrong sign where couplings compete.", "A coupling's neighbours are the number of such pairs that an atom of its first site has, on average.", "An element's sites are numbered as they come in the structure.", "The remaining notes are on the crystal's structure and ground state.", "In our tests on oxides, the gap in r²SCAN with a U missed measured ones by 0.5 eV on average, and was about as often too wide as too narrow.", "r²SCAN+U can choose the wrong magnetic order, or give one to a crystal that really has none."], "caution": "Some of these results are doubtful; see the notes after them.", "values": {"neel_temperature_K": null, "mean_field_temperature_K": null, "curie_weiss_temperature_K": -374, "model_keeps_the_order": false, "magnon_bandwidth_meV": null, "mean_spins_with_what_they_induce_μB": {"Ni1": 1.98, "Ni2": 1.98, "Fe1": 4.88, "Fe2": 4.9}, "chief_couplings": [{"pair": "Ni1–Ni1", "distance_Å": 3.07, "neighbours": 2, "spins": "opposed", "J_meV": 2.1}, {"pair": "Ni2–Ni2", "distance_Å": 3.07, "neighbours": 2, "spins": "opposed", "J_meV": -0.09}, {"pair": "Fe1–Fe1", "distance_Å": 3.07, "neighbours": 2, "spins": "opposed", "J_meV": -48.5}, {"pair": "Fe2–Fe2", "distance_Å": 3.07, "neighbours": 2, "spins": "opposed", "J_meV": -32.4}, {"pair": "Ni1–Ni2", "distance_Å": 3.65, "neighbours": 2, "spins": "half opposed", "J_meV": -3.5}, {"pair": "Ni1–Ni2", "distance_Å": 3.67, "neighbours": 2, "spins": "half opposed", "J_meV": -4.8}, {"pair": "Ni2–Fe1", "distance_Å": 3.7, "neighbours": 2, "spins": "half opposed", "J_meV": -6.7}, {"pair": "Ni2–Fe1", "distance_Å": 3.81, "neighbours": 2, "spins": "half opposed", "J_meV": -5.3}, {"pair": "Ni1–Fe2", "distance_Å": 6.58, "neighbours": 1, "spins": "parallel", "J_meV": -5.2}, {"pair": "Fe1–Fe2", "distance_Å": 6.67, "neighbours": 1, "spins": "parallel", "J_meV": -4.8}]}, "structure": {"cell": {"a": 4.686, "b": 3.07, "c": 14.023, "beta": 90.35}, "sites": [["Ni", "1a", 0, 0, 0], ["Ni", "1b", 0.4931, 0.5, 0.8321], ["Fe", "1a", 0.9708, 0, 0.6538], ["Fe", "1a", 0.9786, 0, 0.3204], ["Nb", "1b", 0.4832, 0.5, 0.1567], ["Nb", "1b", 0.4764, 0.5, 0.4912], ["O", "1a", 0.3005, 0, 0.2295], ["O", "1a", 0.2993, 0, 0.5651], ["O", "1a", 0.69, 0, 0.1017], ["O", "1a", 0.6852, 0, 0.4361], ["O", "1b", 0.1903, 0.5, 0.3996], ["O", "1b", 0.2021, 0.5, 0.0633], ["O", "1b", 0.7922, 0.5, 0.2669], ["O", "1b", 0.7918, 0.5, 0.6], ["F", "1a", 0.2948, 0, 0.8932], ["F", "1a", 0.6967, 0, 0.7649], ["F", "1b", 0.1833, 0.5, 0.7299], ["F", "1b", 0.7973, 0.5, 0.9303]], "relaxed_in": "r²SCAN+U (U = 2.4 eV on Ni and 2.5 eV on Fe)", "starting_structure": "a calculated one from the Materials Project"}, "ground_state": {"method": "r²SCAN+U", "program": "dft", "energy_above_hull_meV_per_atom": 33, "magnetic_order": "antiferromagnetic"}, "notes_on_the_results": {"notes": ["In this calculation it is an insulator.", "All of one atom's couplings add up to: Ni1 −3.31, Ni2 +2.18, Fe1 +101, Fe2 +69.0 meV. In such a sum each counts as positive where it favours this order. The model fades them out between 7 and 14 Å, and each sum is of the faded ones, though the chief couplings are given whole. In the model, parallel spins lie 57 meV per spin above this order, with the structure held.", "Cooled in UppASD, the model ends in a spiral or canted state, 6.7 meV per spin below this order. That gain is 24.4% of the cooled state's energy. In that state the Ni1–Ni2 pairs at 3.67 Å that are parallel in this order have a mean cosine of −0.96, and the Fe1–Fe2 pairs at 6.67 Å that are parallel in this order have a mean cosine of −0.95.", "In a classical Monte Carlo (UppASD) the cooled state orders at 71 K, against 380 K in mean field. Since that state isn't the collinear order that was calculated, neither of its temperatures is given as a value. Couplings from small turns may not hold so far from the calculated order, so they suggest only that turning some spins would lower it.", "The response is on a k-mesh of 60 points, with a smearing of 0.05 eV.", "With the same couplings, quantum spins that all had one S would have mean-field and Curie–Weiss temperatures (S + 1)/S times as large as these classical ones. But the model's moments differ in size, and if the real spins do too, no such factor holds.", "For Cr, Mn, Fe and Ni, r²SCAN's couplings are usually too strong (judging by Alaei et al., arXiv:2504.15764). Classical spins order too low, which partly hides that in the temperature."]}, "run_times": {"this_property": ["r²SCAN single point (36 atoms, 36 k-points, spin-polarised, light settings): 27 s on 16 vCPUs (AMD EPYC).", "r²SCAN single point with exchange couplings (36 atoms, 60 k-points, spin-polarised): 23 min on 16 vCPUs (Intel Xeon).", "UppASD, classical Heisenberg Monte Carlo temperature scan with the model's ground state (8 spins and 888 couplings per cell, supercells of some thousands of spins): 3.5 min on 2 vCPUs (AMD EPYC).", "Together these used 6.3 vCPU-hours."]}}